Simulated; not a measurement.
{"formula": "BiAuF8", "space_group": "P2_1/m", "property": "electric field gradients and quadrupole couplings", "method": {"name": "r²SCAN+rVV10", "program": "dft", "known_error": "These runs use's own PAW data, which differ from the ground state's."}, "notes": ["Spin–orbit coupling is left out, which can move the gradients at and beside Bi and Au. In our tests it moved some heavy elements' by next to nothing, and Bi's in Bi₂Se₃ by over half.", "The remaining notes are on the crystal's structure and ground state.", "In our tests on compounds of Rh, Ir, Pd, Pt or Au with oxygen or a halogen, the gap in r²SCAN+rVV10 was typically 30 to 50% narrower than HSE06's, which may itself be too wide."], "values": {"sites": {"Bi": {"Vzz_1e21_V_per_m2": 28.2, "asymmetry": 0.4, "Vzz_axis": "towards a neighbouring F", "isotope": "209Bi", "quadrupole_coupling_size_MHz": 287, "highest_NQR_line_MHz": 47.3}, "Au": {"Vzz_1e21_V_per_m2": 4.19, "asymmetry": 0.66, "isotope": "197Au", "quadrupole_coupling_size_MHz": 55.4, "highest_NQR_line_MHz": 29.6}, "F1": {"Vzz_1e21_V_per_m2": 35.0, "asymmetry": 0.02}, "F2": {"Vzz_1e21_V_per_m2": 30.0, "asymmetry": 0.1}, "F3": {"Vzz_1e21_V_per_m2": 29.0, "asymmetry": 0.02}, "F4": {"Vzz_1e21_V_per_m2": 24.7, "asymmetry": 0.12}, "F5": {"Vzz_1e21_V_per_m2": 8.59, "asymmetry": 0.53}, "F6": {"Vzz_1e21_V_per_m2": 28.9, "asymmetry": 0.11}}}, "structure": {"cell": {"a": 6.25, "b": 6.567, "c": 7.088, "beta": 105.66}, "sites": [["Bi", "2e", 0.0785, 0.25, 0.4196], ["Au", "2e", 0.6973, 0.25, 0.8078], ["F", "2e", 0.4404, 0.25, 0.8982], ["F", "2e", 0.5081, 0.25, 0.5467], ["F", "2e", 0.8863, 0.25, 0.0713], ["F", "2e", 0.9712, 0.25, 0.7278], ["F", "4f", 0.1977, 0.5326, 0.6037], ["F", "4f", 0.2958, 0.0412, 0.1957]], "relaxed_in": "r²SCAN+rVV10", "starting_structure": "a guess, made by putting other elements into another crystal's structure, and relaxing or resizing it with learned potentials"}, "ground_state": {"method": "r²SCAN+rVV10", "program": "dft", "energy_above_hull_meV_per_atom": 0, "magnetic_order": "none"}, "notes_on_the_results": {"notes": ["The gradients are for atoms at rest. Vzz is the tensor's principal value of largest size. A coupling is the size of eQVzz/h, for the isotope's tabulated quadrupole moment Q (Stone, IAEA, INDC(NDS)-0833, 2021, and for Bi arXiv:2503.19488). A site's number counts its element's sites in the structure's order.", "By Löwdin's projections in the DFT code, Bi's p orbital along the axis of Vzz holds 0.38 electrons, and the two across it 0.43 each on average. These counts move charge from anions to cations, so they compare only between sites with like neighbours, and to about 0.03 electron. In our tests an imbalance of under 0.2 electron followed the gradient poorly.", "The gradient at Au is less sure than the known error says. Those of linear gold(I) were 11 to 38% too small, and those of square-planar gold(III) up to 1.9 mm/s off, most of all where the measured one is near zero."]}, "run_times": {"this_property": ["r²SCAN+rVV10 single point with electric field gradients (20 atoms, 150 k-points): 58 s on 4 vCPUs (Intel Xeon).", "r²SCAN+rVV10 single point (20 atoms, 150 k-points): 16 s on 16 vCPUs (AMD EPYC).", "Together these used 8.1 vCPU-minutes."]}}